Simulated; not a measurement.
{"formula": "SrTiO3", "space_group": "Imma", "property": "point defect", "of": {"defect": "Nb on Ti's site"}, "method": {"name": "HSE06 supercell at one k-point, with the atoms held where r²SCAN left them after a search in PBEsol, and corrected for its size", "program": "VASP 6.6.1, with our DFT code for the band gap and the permittivities, and pydefect 0.10.1 for the correction"}, "notes": ["Charges from +1 to −1 were calculated, in a supercell of 60 atoms whose images lie 9.6 Å apart. There, at one mean-value k-point, away from Γ, VASP relaxed nine defect structures with PBEsol, and then, with r²SCAN, the best at each charge that the defect held. A relaxation stops, often at its first step in the second functional, once it is predicted to gain under 4 meV more in the first or 8 meV in the second, and that gain is counted. One that runs out of steps may have up to 50 meV left. The size correction (after Kumagai and Oba) uses a static permittivity taken as over 200. In our DFT code's perturbation theory with r²SCAN a polar vibration is imaginary, at 91i cm⁻¹, so the crystal has no static permittivity of its own, and that vibration is taken as real and very soft.", "Only the nearest neighbours are listed, so longer bonds may be left out.", "A shallow level's depth isn't the hybrid's own, since the model takes its mass and permittivity from the study in r²SCAN. In such a compound of Ti, HSE06's gap may be too wide as well as too narrow, and the levels' depths err with it.", "The remaining notes are on the crystal's structure and ground state.", "The gap in r²SCAN is typically 20 to 30% too narrow, by our tests."], "caution": "Some of these results are doubtful; see the notes after them.", "structure": {"cell": {"a": 5.522, "b": 7.805, "c": 5.53}, "sites": [["Sr", "4e", 0, 0.25, 0.5003], ["Ti", "4a", 0, 0, 0], ["O", "4e", 0, 0.25, 0.0228], ["O", "8g", 0.25, 0.5115, 0.25]], "relaxed_in": "r²SCAN", "starting_structure": "a calculated one from the Open Quantum Materials Database"}, "values": {"host_band_gap_eV": 3.38, "stable_charges": [1, 0], "transition_levels": [{"charges": "+1/0", "above_valence_band_eV": 3.38, "below_conduction_band_eV": 0.0, "kind": "shallow donor"}]}, "ground_state": {"method": "r²SCAN", "program": "our DFT code", "energy_above_hull_meV_per_atom": 0, "magnetic_order": "none"}, "notes_on_the_results": {"notes": ["By its imaginary polar vibration the perfect crystal would distort at 0 K, and these numbers are for the undistorted form.", "VASP then ran HSE06 on two of the defect's structures and on the perfect cell, with the atoms held. Those are the states that were stable in r²SCAN or might become so, with any other spin that lay lowest in PBEsol but that neither of the two could hold, and the hybrid hasn't tested any other charge. The valence-band top is the perfect cell's highest level, moved by r²SCAN's step from its k-point to the true top, and the gap of 3.4 eV is HSE06's by our DFT code.", "As the Fermi level rises through the gap, the defect's charge goes from +1 to 0. (+1/0) is shallow: no deeper state of its electron was found, and a hydrogen-like model with a calculated band mass of 0.85 free-electron masses binds it by under 0.01 eV. No negative state was found to be stable in the gap.", "Counting from the valence-band top, the study from r²SCAN's energies, in the same gap, has (+1/0) shallow, under 0.01 eV from the conduction-band bottom by a hydrogen-like model.", "At a charge of +1, it has 6 O at 1.98 Å, where Ti had 6 O at 1.96 Å.", "In HSE06 some of the charge is in a band at a charge of 0, so that state is left out.", "Where Nb has a partly filled d or f shell, its levels are less sure, since its structures and spins come from semilocal functionals, and a hybrid too can misplace such a shell. At a charge of −1 the extra electrons spread widely from each of the search's usual starting structures that settled in PBEsol, whose conduction band lies too low. So three distorted starting structures were relaxed again at a k-point where that band lies 0.10 eV higher. None gave a settled structure with those electrons localised in the gap. A DX centre isn't ruled out.", "These further numbers aren't settled. A state at a charge of 0 isn't counted, since some of the charge is in a band. If it is counted, then by HSE06's own states, at +1 and 0, (+1/0) lies 0.14 eV inside the conduction band. The energy of so spread an electron depends on the cell. At its one k-point, the perfect crystal's lowest empty level lies 0.35 eV above the conduction-band bottom, and the electron gains up to 0.18 eV by exchange with itself.", "The remaining notes are on the crystal's structure and ground state.", "The crystal's relaxation began in space group Pnma with 20 atoms in the primitive cell, and ended within 0.03 Å of the higher symmetry of space group Imma."], "on_the_method": {"known_error": "Twenty donors' levels were 0.13 eV from measured ones on average, but the eight deeper than 0.1 eV were 0.3 off and the worst 1.2."}}, "run_times": {"this_property": ["Our DFT code, r²SCAN single point, 2 runs (10 atoms): 5 s (4×4×4 k-mesh) and 11 s (300 k-points) on 4 vCPUs (Intel Xeon).", "Our DFT code, HSE06 single point with band energies (10 atoms, 4×4×4 k-mesh, bands at 4 k-points): 26 s on 16 vCPUs (Intel Xeon).", "Our DFT code, r²SCAN single point with band energies (10 atoms, 6×6×6 k-mesh, bands at 4 k-points): 8 s on 4 vCPUs (Intel Xeon).", "Our DFT code, r²SCAN DFPT Γ-point phonons, permittivity and Born charges with their ground state (10 atoms, 5×5×5 k-mesh, further k-points of its own for the field's response): 18 s on 16 vCPUs (AMD EPYC).", "pydefect, finite-size charge corrections, 11 runs: 2 to 3 s each on 4 vCPUs, summing to 24 s.", "Its runs, timed or not, include those on the perfect crystal, and the semilocal search for the defect's structures."]}}